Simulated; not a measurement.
{"formula": "Y2RhPt", "space_group": "P4/mmm", "property": "orbital make-up of the electronic states", "method": {"name": "r²SCAN, with Löwdin's projections of the states", "program": "our DFT code", "known_error": "In our tests on 61 crystals, our DFT code and VASP agreed within 0.05 eV on a centre and 1 point on a share nine times in ten, but another choice of orbitals often changes a share by 10 to 60% of itself, and typically moves a centre by 0.1 eV, or by 0.3 for an early metal's d and 0.7 for a metal's p."}, "notes": ["Our DFT code projects the states on free atoms' orbitals, made orthogonal by Löwdin's method, and our own script averages over energy, so counts and shares are approximate.", "A shell's centre is the mean energy of the middle 80% of its filled states, over all its element's atoms, and its marks are the means around their 10% and 90% points. Its count includes its share of the bonds, so a formally empty shell has one too.", "Energies are from the Fermi level, and states are counted down to −12 eV, or −17 for Y 4d. A shell may have gaps between its marks, so its centre is a mean and needn't be a level. Weight in a distant band can pull a mark far out, and the centre too.", "Densities of states are of both spins, and are converged to about 5%, except beside narrow peaks and in dips. Those at the Fermi level are averaged over about 0.1 eV, so beside a steep edge they take in its tail.", "The rest of the states lies in shells that aren't named, such as most elements' outer s, or in no orbital, as between the atoms. Most metals' empty p shells aren't projected on, so their neighbours' counts and shares take in part of that weight.", "The d shell of Y is wide enough to take in part of the neighbours' states, so its weight in the filled states and at the Fermi level can be too high.", "These states are calculated without spin–orbit coupling, which would split Pt 5d."], "values": {"filled_shells": {"Y 4d": {"electrons_per_atom": 2.0, "centre_eV": -2.84, "lower_mark_eV": -4.7, "upper_mark_eV": -0.6}, "Rh 4d": {"electrons_per_atom": 8.4, "centre_eV": -2.41, "lower_mark_eV": -3.4, "upper_mark_eV": -1.5}, "Pt 5d": {"electrons_per_atom": 9.0, "centre_eV": -3.67, "lower_mark_eV": -4.5, "upper_mark_eV": -2.2}}, "states_at_the_fermi_level_per_eV_per_atom": 0.53, "mean_states_per_eV_per_atom_in_ranges_from_the_fermi_level": {"−1.5 to 0 eV": 0.4, "−0.3 to 0 eV": 0.44, "0 to 0.3 eV": 0.57, "0 to 1.5 eV": 0.7}, "shares_at_the_fermi_level_percent": {"Y 4d": 41, "Rh 4d": 25, "Pt 5d": 10, "the rest": 25}, "states_at_the_fermi_level_per_eV_per_atom_of_its_element": {"Y 4d": 0.43, "Rh 4d": 0.52, "Pt 5d": 0.21}}, "structure": {"cell": {"a": 3.44, "c": 6.939}, "sites": [["Y", "2g", 0, 0, 0.2468], ["Rh", "1c", 0.5, 0.5, 0], ["Pt", "1d", 0.5, 0.5, 0.5]], "relaxed_in": "r²SCAN", "starting_structure": "a calculated one from the Alexandria database"}, "ground_state": {"method": "r²SCAN", "program": "our DFT code", "energy_above_hull_meV_per_atom": 37, "magnetic_order": "none"}, "notes_on_the_results": {"notes": ["Within 1.5 eV of the Fermi level the density of states, per eV and atom and averaged over about 0.1 eV, is highest (0.95) at the upper end of that range. Within 1.5 eV of the Fermi level it is lowest (0.25) at −0.65 eV.", "The remaining notes are on the crystal's structure and ground state.", "Another structure of this formula, one from Alexandria in space group Amm2, lies 11 meV per atom below the crystal."]}, "run_times": {"this_property": ["Our DFT code, r²SCAN single point with density of states (4 atoms, 500 k-points, 3,610-point k-mesh for the density of states): 35 s on 4 vCPUs (Intel Xeon)."]}}